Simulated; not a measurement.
{"formula": "Ba6ZrO8", "space_group": "Fm-3m", "property": "refractive index and optical absorption", "method": {"name": "r²SCAN by independent particles, moved to HSE06's gap, without excitons, local fields, phonons or spin–orbit coupling", "program": "dft", "known_error": "In our tests on 54 crystals with direct gaps over 1.2 eV, it missed the refractive index measured below the gap by 3% on average, while Abbe numbers were about a quarter too high, and absorption near the edge was often only half the measured."}, "notes": ["The onsets share the error of HSE06's gap. In our tests on 150 semiconductors to which it gave 1 to 4 eV, HSE06 missed the measured gap by 0.3 eV on average, and was up to about 1 eV too narrow in ionic ones.", "The remaining notes are on the crystal's structure and ground state.", "The gap in r²SCAN is typically 20 to 30% too narrow, by our tests."], "caution": "Some of these results are doubtful; see the notes after them.", "structure": {"cell": {"a": 10.775}, "sites": [["Ba", "24d", 0, 0.25, 0.25], ["Zr", "4a", 0, 0, 0], ["O", "8c", 0.25, 0.25, 0.25], ["O", "24e", 0.2005, 0, 0]], "relaxed_in": "r²SCAN", "starting_structure": "a calculated one from the Materials Project"}, "values": {"refractive_index_at_long_wavelengths": 1.88, "electronic_permittivity": 3.55, "refractive_index_at_589_nm": 1.92, "abbe_number": 31, "onset_of_direct_absorption_at_1_per_μm_eV": 4.18, "onset_above_band_gap_eV": 0.18, "onset_of_direct_absorption_at_10_per_μm_eV": 4.71, "direct_absorption_at_589_nm_per_μm": 0, "efficiency_of_an_ideal_solar_cell_0.5_μm_thick_by_direct_absorption_percent": 0.0}, "ground_state": {"method": "r²SCAN", "program": "dft", "energy_above_hull_meV_per_atom": 57, "magnetic_order": "none"}, "notes_on_the_results": {"notes": ["Every transition is moved up by 0.98 eV, which makes the least direct gap 4.00 eV, as in HSE06. That is also its band gap.", "The transition across r²SCAN's least direct gap, at Γ, is weak: its Kane energy 2|p|²/m is 0.22 eV, as a mean over polarisations. That is summed over the 3 transitions within about 0.03 eV of the lowest. The first transition at that point whose mean Kane energy is 1 eV or more lies 0.33 eV higher.", "Up to 11 eV, the mean ε₂, smoothed, has peaks of 1.5 at 5.5 eV, 5.6 at 9.0 eV and 4.5 at 10.4 eV.", "Spin–orbit coupling, which is left out, narrows the band gap by 0.07 eV, and may move the onsets by as much."]}, "run_times": {"this_property": ["HSE06 single point with band energies (15 atoms, 16 k-points, bands at 2 k-points): 10 s on 16 vCPUs (AMD EPYC).", "r²SCAN single point with independent-particle optics, 2 runs (15 atoms, 4×4×4 k-mesh): 18 s (1 k-point for the optics, 63 empty bands) and 9.6 min (95 empty bands) on 4 vCPUs.", "Together these used 42 vCPU-minutes."]}}